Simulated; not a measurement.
{"formula": "CdC2O2N2H6I2", "space_group": "P-1", "property": "infrared spectrum", "method": {"name": "r²SCAN+rVV10, from the harmonic vibrations at Γ and the Born charges, with the response to a field in r²SCAN", "program": "dft", "known_error": "In our tests of r²SCAN on 200 measured infrared and Raman lines of 41 crystals, half of the frequencies were within 1.6% and nine in ten within 7%, soft ones worst, but no intensity was compared with a measurement."}, "notes": ["By symmetry, the optical modes are 21Ag, seen in Raman spectra alone; and 21Au, seen in infrared spectra alone.", "Only a few kinds of bond are examined in naming a mode's motion, so it may also stretch others.", "The lines are at their harmonic, transverse frequencies. Stability away from Γ wasn't calculated. Intensities are areas, averaged over directions and for a mole of the formula as it's written. A relative one has the largest as 100, and is null where symmetry forbids the line. Only the main shares of the kinetic energy are given.", "Harmonic stretches of bonds to H lie several per cent above the real ones.", "The values leave out spin–orbit coupling.", "The remaining notes are on the crystal's structure and ground state.", "The gap in r²SCAN+rVV10 is typically 20 to 30% too narrow, by our tests."], "caution": "Some of these results are doubtful; see the notes after them.", "values": {"infrared_active_lines": 21, "strongest_line_cm-1": 3332, "its_intensity_km_per_mol": 2061, "total_intensity_km_per_mol": 7649, "highest_polar_longitudinal_frequency_cm-1": 3583, "lines": [{"frequency_cm-1": 50, "symmetry": "Ag", "relative_intensity": null, "raman_active": true, "kinetic_energy": "I 95%"}, {"frequency_cm-1": 54, "symmetry": "Ag", "relative_intensity": null, "raman_active": true, "kinetic_energy": "I 95%"}, {"frequency_cm-1": 60, "symmetry": "Au", "relative_intensity": 0, "raman_active": false, "kinetic_energy": "N 42%, C 22%, Cd 16%"}, {"frequency_cm-1": 83, "symmetry": "Au", "relative_intensity": 2, "raman_active": false, "kinetic_energy": "Cd 45%, I 38%"}, {"frequency_cm-1": 88, "symmetry": "Ag", "relative_intensity": null, "raman_active": true, "kinetic_energy": "C 34%, N 25%, I 15%", "motion": "shifts CH₃ON groups"}, {"frequency_cm-1": 94, "symmetry": "Au", "relative_intensity": 6, "raman_active": false, "kinetic_energy": "Cd 46%, O 20%"}, {"frequency_cm-1": 98, "symmetry": "Ag", "relative_intensity": null, "raman_active": true, "kinetic_energy": "I 84%"}, {"frequency_cm-1": 101, "symmetry": "Au", "relative_intensity": 2, "raman_active": false, "kinetic_energy": "I 35%, N 20%, O 18%"}, {"frequency_cm-1": 108, "symmetry": "Au", "relative_intensity": 1, "raman_active": false, "kinetic_energy": "O 59%"}, {"frequency_cm-1": 123, "symmetry": "Ag", "relative_intensity": null, "raman_active": true, "kinetic_energy": "O 45%, N 40%", "motion": "turns CH₃ON groups"}, {"frequency_cm-1": 132, "symmetry": "Au", "relative_intensity": 3, "raman_active": false, "kinetic_energy": "Cd 64%, I 30%"}, {"frequency_cm-1": 141, "symmetry": "Ag", "relative_intensity": null, "raman_active": true, "kinetic_energy": "O 38%, N 23%, C 23%"}, {"frequency_cm-1": 166, "symmetry": "Au", "relative_intensity": 0, "raman_active": false, "kinetic_energy": "N 31%, H 30%, C 26%", "motion": "turns CH₃ON groups"}, {"frequency_cm-1": 181, "symmetry": "Ag", "relative_intensity": null, "raman_active": true, "kinetic_energy": "N 41%, C 23%, O 20%", "motion": "shifts CH₃ON groups"}, {"frequency_cm-1": 192, "symmetry": "Au", "relative_intensity": 2, "raman_active": false, "kinetic_energy": "N 23%, C 22%, Cd 22%", "motion": "shifts CH₃ON groups"}, {"frequency_cm-1": 198, "symmetry": "Ag", "relative_intensity": null, "raman_active": true, "kinetic_energy": "H 33%, N 25%, C 22%", "motion": "turns CH₃ON groups"}, {"frequency_cm-1": 234, "symmetry": "Ag", "relative_intensity": null, "raman_active": true, "kinetic_energy": "O 58%, N 25%"}, {"frequency_cm-1": 240, "symmetry": "Au", "relative_intensity": 14, "raman_active": false, "kinetic_energy": "O 45%, N 29%, H 19%", "motion": "turns CH₃ON groups"}, {"frequency_cm-1": 610, "symmetry": "Au", "relative_intensity": 22, "raman_active": false, "kinetic_energy": "H 88%", "motion": "bends CH₃ON groups"}, {"frequency_cm-1": 621, "symmetry": "Ag", "relative_intensity": null, "raman_active": true, "kinetic_energy": "H 73%", "motion": "bends CH₃ON groups"}, {"frequency_cm-1": 631, "symmetry": "Ag", "relative_intensity": null, "raman_active": true, "kinetic_energy": "H 46%, O 27%", "motion": "bends CH₃ON groups"}, {"frequency_cm-1": 651, "symmetry": "Au", "relative_intensity": 4, "raman_active": false, "kinetic_energy": "O 37%, H 28%, C 20%", "motion": "bends CH₃ON groups"}, {"frequency_cm-1": 821, "symmetry": "Ag", "relative_intensity": null, "raman_active": true, "kinetic_energy": "H 82%", "motion": "bends CH₃ON groups"}, {"frequency_cm-1": 834, "symmetry": "Au", "relative_intensity": 6, "raman_active": false, "kinetic_energy": "H 77%", "motion": "bends CH₃ON groups"}, {"frequency_cm-1": 1067, "symmetry": "Ag", "relative_intensity": null, "raman_active": true, "kinetic_energy": "H 69%, C 27%", "motion": "bends CH₃ON groups"}, {"frequency_cm-1": 1074, "symmetry": "Au", "relative_intensity": 1, "raman_active": false, "kinetic_energy": "H 72%, C 25%", "motion": "bends CH₃ON groups"}, {"frequency_cm-1": 1099, "symmetry": "Au", "relative_intensity": 4, "raman_active": false, "kinetic_energy": "H 62%, N 22%", "motion": "bends CH₃ON groups"}, {"frequency_cm-1": 1108, "symmetry": "Ag", "relative_intensity": null, "raman_active": true, "kinetic_energy": "H 61%, N 22%, O 16%", "motion": "bends CH₃ON groups"}, {"frequency_cm-1": 1366, "symmetry": "Au", "relative_intensity": 9, "raman_active": false, "kinetic_energy": "H 37%, C 35%, N 27%"}, {"frequency_cm-1": 1379, "symmetry": "Ag", "relative_intensity": null, "raman_active": true, "kinetic_energy": "H 67%, N 18%", "motion": "bends CH₃ON groups"}, {"frequency_cm-1": 1393, "symmetry": "Au", "relative_intensity": 24, "raman_active": false, "kinetic_energy": "H 68%, O 20%", "motion": "bends CH₃ON groups"}, {"frequency_cm-1": 1399, "symmetry": "Ag", "relative_intensity": null, "raman_active": true, "kinetic_energy": "H 36%, C 34%, O 21%"}, {"frequency_cm-1": 1588, "symmetry": "Ag", "relative_intensity": null, "raman_active": true, "kinetic_energy": "H 56%, C 31%", "motion": "bends CH₃ON groups"}, {"frequency_cm-1": 1599, "symmetry": "Au", "relative_intensity": 17, "raman_active": false, "kinetic_energy": "H 71%, C 15%", "motion": "bends CH₃ON groups"}, {"frequency_cm-1": 1680, "symmetry": "Ag", "relative_intensity": null, "raman_active": true, "kinetic_energy": "H 40%, C 36%, N 18%"}, {"frequency_cm-1": 1701, "symmetry": "Au", "relative_intensity": 94, "raman_active": false, "kinetic_energy": "C 52%, H 24%"}, {"frequency_cm-1": 3039, "symmetry": "Ag", "relative_intensity": null, "raman_active": true, "kinetic_energy": "H 92%", "motion": "stretches C–H"}, {"frequency_cm-1": 3039, "symmetry": "Au", "relative_intensity": 4, "raman_active": false, "kinetic_energy": "H 92%", "motion": "stretches C–H"}, {"frequency_cm-1": 3302, "symmetry": "Ag", "relative_intensity": null, "raman_active": true, "kinetic_energy": "H 94%", "motion": "stretches N–H"}, {"frequency_cm-1": 3332, "symmetry": "Au", "relative_intensity": 100, "raman_active": false, "kinetic_energy": "H 94%", "motion": "stretches N–H"}, {"frequency_cm-1": 3572, "symmetry": "Au", "relative_intensity": 55, "raman_active": false, "kinetic_energy": "H 92%", "motion": "stretches N–H"}, {"frequency_cm-1": 3577, "symmetry": "Ag", "relative_intensity": null, "raman_active": true, "kinetic_energy": "H 92%", "motion": "stretches N–H"}]}, "structure": {"cell": {"a": 4.169, "b": 7.424, "c": 8.236, "alpha": 115.99, "beta": 95.72, "gamma": 95.55}, "sites": [["Cd", "1a", 0, 0, 0], ["C", "2i", 0.1669, 0.8, 0.2707], ["O", "2i", 0.0273, 0.9349, 0.2556], ["N", "2i", 0.2216, 0.7854, 0.4244], ["H", "2i", 0.1427, 0.8819, 0.5408], ["H", "2i", 0.2556, 0.6856, 0.1536], ["H", "2i", 0.3272, 0.6688, 0.4252], ["I", "2i", 0.4227, 0.6902, 0.816]], "relaxed_in": "r²SCAN+rVV10", "starting_structure": "a calculated one from the Materials Project"}, "ground_state": {"method": "r²SCAN+rVV10", "program": "dft", "energy_above_hull_meV_per_atom": 87, "magnetic_order": "none"}, "notes_on_the_results": {"notes": ["The second strongest line, at 1701 cm⁻¹, is 94% as strong as the strongest, so a small error could make them change places.", "The Born charges, as means over directions and each element's atoms, are 2.46 for Cd, 1.33 for C, −1.49 for O, −1.13 for N, 0.37 for H and −1.06 for I. A line's dipole needn't follow from the mean Born charges, since their principal values run from 2.08 to 2.98 for Cd, from 0.30 to 2.89 for C, from −2.62 to −0.66 for O, from −1.89 to −0.63 for N, from −0.08 to 1.08 for H and from −1.46 to −0.56 for I."]}, "run_times": {"this_property": ["r²SCAN+rVV10 finite-difference Γ-point phonons with their ground state (15 atoms, 48 k-points): 4.3 min on 16 vCPUs (Intel Xeon).", "r²SCAN DFPT permittivity and Born charges with their ground state (15 atoms, 48 k-points, 108-point k-mesh for the density and further k-points of its own for the field's response): 70 s on 4 vCPUs (Intel Xeon 6975P-C).", "Together these used 74 vCPU-minutes."]}}